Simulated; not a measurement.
{"formula": "Ga2SeS2", "space_group": "I4_1md", "property": "refractive index and optical absorption", "method": {"name": "r²SCAN+rVV10 by independent particles, moved to HSE06's gap, without excitons, local fields, phonons or spin–orbit coupling", "program": "dft", "known_error": "In our tests on 54 crystals with direct gaps over 1.2 eV, it missed the refractive index measured below the gap by 3% on average, while Abbe numbers were about a quarter too high, and absorption near the edge was often only half the measured."}, "notes": ["The onsets share the error of HSE06's gap. In our tests on 150 semiconductors to which it gave 1 to 4 eV, HSE06 missed the measured gap by 0.3 eV on average, and was up to about 1 eV too narrow in ionic ones.", "The remaining notes are on the crystal's structure and ground state.", "The gap in r²SCAN+rVV10 is typically 20 to 30% too narrow, by our tests."], "structure": {"cell": {"a": 6.854, "c": 10.354}, "sites": [["Ga", "8b", 0, 0.2292, 0], ["Se", "4a", 0, 0, 0.6108], ["S", "8b", 0, 0.252, 0.2198]], "relaxed_in": "r²SCAN+rVV10", "starting_structure": "a calculated one from the Open Quantum Materials Database"}, "values": {"refractive_index_at_long_wavelengths": 2.31, "electronic_permittivity": 5.35, "refractive_index_at_589_nm": 2.42, "birefringence_at_long_wavelengths": 0.013, "birefringence_at_589_nm": 0.007, "abbe_number": 17, "onset_of_direct_absorption_at_1_per_μm_eV": 3.55, "onset_above_band_gap_eV": 0.04, "onset_of_direct_absorption_at_10_per_μm_eV": 4.09, "direct_absorption_at_589_nm_per_μm": 0, "efficiency_of_an_ideal_solar_cell_0.5_μm_thick_by_direct_absorption_percent": 1.0}, "ground_state": {"method": "r²SCAN+rVV10", "program": "dft", "energy_above_hull_meV_per_atom": 9, "magnetic_order": "none"}, "notes_on_the_results": {"notes": ["Every transition is moved up by 0.60 eV, which makes the least direct gap 3.51 eV, as in HSE06. That is also its band gap.", "The transition across r²SCAN+rVV10's least direct gap, at Γ, is allowed: its Kane energy 2|p|²/m is 5.05 eV, as a mean over polarisations (7.6 across c and 0.00 along c). That is summed over the 2 transitions within about 0.03 eV of the lowest.", "Some polarisation reaches 1 per μm at 3.53 eV, and at 3.85 eV all of them do, a spread of 0.32 eV. By axis, it is first reached at 3.53 eV across c and 3.85 eV along c.", "Up to 11 eV, the mean ε₂, smoothed, has peaks of 13 at 5.9 eV and 10 at 7.0 eV."]}, "run_times": {"this_property": ["HSE06 single point with band energies (10 atoms, 75 k-points, bands at 4 k-points): 56 s on 16 vCPUs (AMD EPYC).", "r²SCAN+rVV10 single point with independent-particle optics, 2 runs (10 atoms, 75 k-points): 23 s (1 k-point for the optics, 21 empty bands) and 96 s (45 empty bands) on 4 vCPUs (AMD EPYC).", "Together these used 23 vCPU-minutes."]}}